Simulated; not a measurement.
{"formula": "MgPd3Au2", "space_group": "Cmmm", "property": "orbital make-up of the electronic states", "method": {"name": "r²SCAN, with Löwdin's projections of the states", "program": "our DFT code", "known_error": "In our tests on 61 crystals, our DFT code and VASP agreed within 0.05 eV on a centre and 1 point on a share nine times in ten, but another choice of orbitals often changes a share by 10 to 60% of itself, and typically moves a centre by 0.1 eV, or by 0.3 for an early metal's d and 0.7 for a metal's p."}, "notes": ["Our DFT code projects the states on free atoms' orbitals, made orthogonal by Löwdin's method, and our own script averages over energy, so counts and shares are approximate.", "A shell's centre is the mean energy of the middle 80% of its filled states, over all its element's atoms, and its marks are the means around their 10% and 90% points. Its count includes its share of the bonds, so a formally empty shell has one too.", "Energies are from the Fermi level, and states are counted down to −12 eV. A shell may have gaps between its marks, so its centre is a mean and needn't be a level. Weight in a distant band can pull a mark far out, and the centre too.", "Densities of states are of both spins, and are converged to about 5%, except beside narrow peaks and in dips. Those at the Fermi level are averaged over about 0.1 eV, so beside a steep edge they take in its tail.", "These states are calculated without spin–orbit coupling, which would split Au 5d."], "caution": "Some of these results are doubtful; see the notes after them.", "values": {"filled_shells": {"Pd 4d": {"electrons_per_atom": 9.5, "centre_eV": -2.28, "lower_mark_eV": -4.7, "upper_mark_eV": -0.8}, "Au 5d": {"electrons_per_atom": 9.7, "centre_eV": -4.05, "lower_mark_eV": -5.5, "upper_mark_eV": -1.5}}, "states_at_the_fermi_level_per_eV_per_atom": 0.25, "mean_states_per_eV_per_atom_in_ranges_from_the_fermi_level": {"−1.5 to 0 eV": 1.26, "−0.3 to 0 eV": 0.4, "0 to 0.3 eV": 0.27, "0 to 1.5 eV": 0.25}, "shares_at_the_fermi_level_percent": {"Pd 4d": 37, "Au 5d": 15, "the rest": 48}, "states_at_the_fermi_level_per_eV_per_atom_of_its_element": {"Pd 4d": 0.18, "Au 5d": 0.11}}, "structure": {"cell": {"a": 4.154, "b": 12.465, "c": 7.401}, "sites": [["Mg", "4i", 0, 0.159, 0], ["Pd", "4k", 0, 0, 0.25], ["Pd", "8n", 0, 0.33, 0.2371], ["Au", "2b", 0.5, 0, 0], ["Au", "2c", 0.5, 0, 0.5], ["Au", "4j", 0, 0.1685, 0.5]], "relaxed_in": "r²SCAN", "starting_structure": "a calculated one from the Alexandria database"}, "ground_state": {"method": "r²SCAN", "program": "our DFT code", "energy_above_hull_meV_per_atom": 44, "magnetic_order": "none"}, "notes_on_the_results": {"notes": ["Within 1.5 eV of the Fermi level the density of states, per eV and atom and averaged over about 0.1 eV, is highest (2.08) at the lower end of that range. Within 1.5 eV of the Fermi level it is lowest (0.22) at +1.20 eV.", "The rest of the states lies in shells that aren't named, such as most elements' outer s, or in no orbital, as between the atoms. At the Fermi level it is so large that the named shells are a poor description. Most metals' empty p shells aren't projected on, so their neighbours' counts and shares take in part of that weight.", "The remaining notes are on the crystal's structure and ground state.", "The crystal lies 44 meV per atom above another structure of this formula, one built by analogy with a form of Pd₃Au₂Cd, in space group Cmmm too but with its atoms arranged differently."]}, "run_times": {"this_property": ["Our DFT code, r²SCAN single point with density of states (12 atoms, 405 k-points, 2,601-point k-mesh for the density of states): 27 s on 16 vCPUs (AMD EPYC)."]}}